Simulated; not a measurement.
{"formula": "BaGeB2S6", "space_group": "P1", "property": "electronic permittivity and Born charges", "method": {"name": "HSE06 perturbation theory, with the ions held, on the structure from r²SCAN", "program": "dft", "known_error": "In our tests of HSE06 on 19 crystals without moments, the electronic permittivity was typically 2% from the measured one, and at worst 35% too low."}, "notes": ["The indices and the reflectance, at normal incidence, hold well below the gap and above the vibrations, and the polarisability is by Clausius and Mossotti's relation. A single permittivity is a mean over directions, and the single index and the reflectance follow from the mean electronic permittivity. The principal indices are listed lowest first, and the birefringence is their spread.", "Tensors have x along a and y in the plane of a and b, and a Born tensor is that of the atom at its site's listed position, with a row for each direction of the field. An element's sites are numbered in the structure's order.", "The structure's stability wasn't tested in HSE06.", "The remaining notes are on the crystal's structure and ground state.", "The gap in r²SCAN is typically 20 to 30% too narrow, by our tests."], "values": {"electronic_permittivity": 5.48, "refractive_index": 2.34, "principal_refractive_indices": [2.297, 2.321, 2.405], "birefringence": 0.107, "reflectance_below_the_gap": 0.161, "electronic_polarisability_Å3_per_formula_unit": 28.4, "electronic_permittivity_tensor": [[5.37, 0.03, 0.18], [0.03, 5.39, 0.02], [0.18, 0.02, 5.7]], "born_charges_e": [{"site": "Ba", "mean": 3.01, "tensor": [[2.96, 0.03, 0.06], [0.09, 3.01, 0.1], [-0.04, 0.22, 3.04]]}, {"site": "Ge", "mean": 2.81, "tensor": [[2.48, -0.02, -0.13], [-0.33, 2.83, -0.54], [0.42, 0.25, 3.13]]}, {"site": "B1", "mean": 1.71, "tensor": [[1.88, 0.33, 0.4], [-0.04, 1.62, 0.04], [-0.41, -0.46, 1.63]]}, {"site": "B2", "mean": 1.75, "tensor": [[1.59, -0.36, -0.21], [0.48, 1.95, 0.46], [0.08, -0.14, 1.72]]}, {"site": "S1", "mean": -1.63, "tensor": [[-1.75, -0.06, -0.48], [-0.18, -1.34, -0.14], [-0.19, 0, -1.78]]}, {"site": "S2", "mean": -1.55, "tensor": [[-1.14, -0.12, 0], [-0.01, -1.52, 0.1], [0.07, 0.08, -2.0]]}, {"site": "S3", "mean": -1.55, "tensor": [[-1.6, -0.15, 0.24], [0.01, -1.41, 0.26], [0.23, 0.25, -1.63]]}, {"site": "S4", "mean": -1.59, "tensor": [[-1.36, -0.09, -0.07], [-0.3, -1.85, -0.36], [-0.28, -0.44, -1.56]]}, {"site": "S5", "mean": -1.47, "tensor": [[-1.85, 0.17, 0.19], [0.13, -1.32, -0.16], [0.22, 0.01, -1.24]]}, {"site": "S6", "mean": -1.5, "tensor": [[-1.2, 0.25, -0.01], [0.15, -1.97, 0.25], [-0.11, 0.23, -1.33]]}]}, "structure": {"cell": {"a": 5.808, "b": 5.972, "c": 6.098, "alpha": 103.01, "beta": 98.23, "gamma": 100.74}, "sites": [["Ba", "1a", 0, 0, 0], ["Ge", "1a", 0.5357, 0.7843, 0.3986], ["B", "1a", 0.3787, 0.5214, 0.799], ["B", "1a", 0.8047, 0.3826, 0.5618], ["S", "1a", 0.108, 0.2837, 0.5994], ["S", "1a", 0.2628, 0.562, 0.0903], ["S", "1a", 0.4233, 0.8278, 0.7372], ["S", "1a", 0.6011, 0.1292, 0.3068], ["S", "1a", 0.6758, 0.4229, 0.8352], ["S", "1a", 0.8702, 0.6635, 0.451]], "relaxed_in": "r²SCAN", "starting_structure": "a guess, made by putting other elements into another crystal's structure, and relaxing or resizing it with learned potentials"}, "ground_state": {"method": "r²SCAN", "program": "dft", "energy_above_hull_meV_per_atom": 0, "magnetic_order": "none"}, "run_times": {"this_property": ["HSE06 single point (10 atoms, 18 k-points): 12 s on 16 vCPUs (Intel Xeon).", "HSE06 DFPT permittivity and Born charges with their ground state (10 atoms, 18 k-points, further k-points of its own for the field's response): 3.1 min on 16 vCPUs (Intel Xeon).", "Together these used 53 vCPU-minutes."]}}